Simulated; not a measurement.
{"formula": "La2PdZn4Al3", "space_group": "P-4m2", "property": "orbital make-up of the electronic states", "method": {"name": "r²SCAN, with Löwdin's projections of the states", "program": "our DFT code", "known_error": "In our tests on 61 crystals, our DFT code and VASP agreed within 0.05 eV on a centre and 1 point on a share nine times in ten, but another choice of orbitals often changes a share by 10 to 60% of itself, and typically moves a centre by 0.1 eV, or by 0.3 for an early metal's d and 0.7 for a metal's p."}, "notes": ["Our DFT code projects the states on free atoms' orbitals, made orthogonal by Löwdin's method, and our own script averages over energy, so counts and shares are approximate.", "A shell's centre is the mean energy of the middle 80% of its filled states, over all its element's atoms, and its marks are the means around their 10% and 90% points. Its count includes its share of the bonds, so a formally empty shell has one too.", "In our tests against measurement (in arXiv:1505.05245 and arXiv:2007.11150), r²SCAN put the d states of Zn and Cd 1.6 to 3.2 eV too high.", "Energies are from the Fermi level, and states are counted down to −12 eV, or −17 for La 5d, Zn 3d and Al 3p. A shell may have gaps between its marks, so its centre is a mean and needn't be a level. Weight in a distant band can pull a mark far out, and the centre too.", "Densities of states are of both spins, and are converged to about 5%, except beside narrow peaks and in dips. Those at the Fermi level are averaged over about 0.1 eV, so beside a steep edge they take in its tail.", "The rest of the states lies in shells that aren't named, such as most elements' outer s, or in no orbital, as between the atoms. Most metals' empty p shells aren't projected on, so their neighbours' counts and shares take in part of that weight.", "The d shell of La is wide enough to take in part of the neighbours' states, so its weight in the filled states and at the Fermi level can be too high.", "The f shell of La is empty in the free atom, so its count is mixed in from other states, and its weight in the filled states and at the Fermi level depends much on the projection."], "structure": {"cell": {"a": 4.373, "c": 10.372}, "sites": [["La", "2g", 0, 0.5, 0.2485], ["Pd", "1a", 0, 0, 0], ["Zn", "1c", 0.5, 0.5, 0.5], ["Zn", "1d", 0, 0, 0.5], ["Zn", "2g", 0, 0.5, 0.8732], ["Al", "1b", 0.5, 0.5, 0], ["Al", "2g", 0, 0.5, 0.6313]], "relaxed_in": "r²SCAN", "starting_structure": "a calculated one from the Alexandria database"}, "values": {"filled_shells": {"La 5d": {"electrons_per_atom": 2.4, "centre_eV": -2.11, "lower_mark_eV": -6.1, "upper_mark_eV": -0.3}, "La 4f": {"electrons_per_atom": 0.2, "centre_eV": -1.53, "lower_mark_eV": -4.6, "upper_mark_eV": -0.2}, "Pd 4d": {"electrons_per_atom": 9.4, "centre_eV": -3.03, "lower_mark_eV": -4.5, "upper_mark_eV": -1.8}, "Zn 3d": {"electrons_per_atom": 9.9, "centre_eV": -7.46, "lower_mark_eV": -7.7, "upper_mark_eV": -7.3}, "Al 3p": {"electrons_per_atom": 2.8, "centre_eV": -2.39, "lower_mark_eV": -6.3, "upper_mark_eV": -0.5}}, "states_at_the_fermi_level_per_eV_per_atom": 0.42, "mean_states_per_eV_per_atom_in_ranges_from_the_fermi_level": {"−1.5 to 0 eV": 0.55, "−0.3 to 0 eV": 0.39, "0 to 0.3 eV": 0.5, "0 to 1.5 eV": 0.36}, "shares_at_the_fermi_level_percent": {"La 5d": 40, "Al 3p": 26, "Pd 4d": 5, "La 4f": 4, "Zn 3d": 1, "the rest": 23}, "states_at_the_fermi_level_per_eV_per_atom_of_its_element": {"La 5d": 0.85, "La 4f": 0.081, "Pd 4d": 0.21, "Zn 3d": 0.013, "Al 3p": 0.37}}, "ground_state": {"method": "r²SCAN", "program": "our DFT code", "energy_above_hull_meV_per_atom": 76, "magnetic_order": "none"}, "notes_on_the_results": {"notes": ["Within 1.5 eV of the Fermi level the density of states, per eV and atom and averaged over about 0.1 eV, is highest (0.65) at −1.20 eV. Within 1.5 eV of the Fermi level it is lowest (0.24) at +1.00 eV."]}, "run_times": {"this_property": ["Our DFT code, r²SCAN single point with density of states (10 atoms, 256 k-points, 1,575-point k-mesh for the density of states): 29 s on 16 vCPUs (AMD EPYC)."]}}